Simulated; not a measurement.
{"formula": "Rh2S3", "space_group": "Pbcn", "property": "an insulator's quasiparticle gap, as photoemission measures it", "method": {"name": "G₀W₀, starting from the crystal as relaxed in r²SCAN", "program": "dft", "settings": {"start": "r²SCAN"}, "as_run": ["G₀W₀ from r²SCAN, by the DFT code, on the structure that r²SCAN relaxed in the DFT code, with the screening's full dependence on frequency and without spin–orbit coupling or phonons."], "by_quantity": ["band gap, least direct gap: G₀W₀ from r²SCAN"], "in_general": "One step of many-body perturbation theory corrects a starting functional's band edges for screened exchange and correlation. Excitons, phonons and spin–orbit coupling, which usually lower absorption edges, are left out. Started from r²SCAN it averaged 0.1 eV above 24 simple solids' measured gaps, and started from HSE06 0.3, scattering by 0.2. Those tests extrapolated the basis, where this calculation takes the DFT code's correction for it, and their errors needn't hold where compact d or f levels form a band edge. The DFT code calculates the quasiparticle levels. Our own scripts extrapolate them in k-points, apply the DFT code's correction for the incomplete basis, interpolate the corrections onto the crystal's denser bands, and for heavy atoms may estimate spin–orbit coupling from its effect in r²SCAN."}, "notes": ["G₀W₀ from r²SCAN, by the DFT code, on the structure that r²SCAN relaxed in the DFT code, with the screening's full dependence on frequency and without spin–orbit coupling or phonons."], "caution": "Some of these results are doubtful; see the notes after them.", "values": {"band_gap_by_G₀W₀_from_r²SCAN_in_eV": 0.76, "least_direct_gap_by_G₀W₀_from_r²SCAN_in_eV": 0.76, "excess_of_the_least_direct_gap_over_the_band_gap_by_G₀W₀_from_r²SCAN_in_eV": 0}, "structure": {"cell": {"a": 8.513, "b": 6.005, "c": 6.163}, "sites": [["Rh", "8d", 0.1064, 0.2487, 0.0327], ["S", "4c", 0, 0.548, 0.25], ["S", "8d", 0.1515, 0.1092, 0.3935]], "relaxed_in": "r²SCAN", "starting_structure": "a measured one from the Crystallography Open Database"}, "notes_on_the_results": {"notes": ["Band gap by G₀W₀: 0.76 eV, direct, at Γ.", "In r²SCAN, G₀W₀'s two edge states lie 0.46 eV apart. With bare exact exchange in place of r²SCAN's exchange and correlation they would lie 6.6 eV apart, so screening takes back 5.8 eV. The quasiparticles' weights Z are 0.75 at the top and 0.73 at the bottom.", "Convergence: 18 k-points, with the screening and the empty bands cut off at 100 eV, give an unconverged 1.00 eV between the final edge states. Extrapolating the mesh, from 8 and 18 points, changes that by +0.01 eV. The DFT code's own correction for the incomplete basis, taken from two further runs on that finer mesh, one without it and one with it and with the program's own choice of bands and screening cutoff, changes those states' separation by −0.25 eV. The numerical error is about ±0.25 eV, mostly from the basis. That error's share from the basis isn't measured for this crystal, but is taken as 40% of the correction, and at least 0.25 eV.", "The compact d levels of Rh converge very slowly with the basis in GW, so where they form a band edge, the gap rests on the DFT code's correction for that basis, and may be off by a few tenths of an eV. But its accuracy isn't established for Rh, where the error may be larger. Spin–orbit coupling changes r²SCAN's gap by under 0.02 eV."], "on_the_method": {"caveats": ["The compact d levels of Rh converge very slowly with the basis in GW, so where they form a band edge, the gap rests on the DFT code's correction for that basis, and may be off by a few tenths of an eV. But its accuracy isn't established for Rh, where the error may be larger.", "The numerical error is about ±0.25 eV, mostly from the basis. That error's share from the basis isn't measured for this crystal, but is taken as 40% of the correction, and at least 0.25 eV."], "uncertainty_of_the_calculation": {"band gap": "0.25 eV"}}}, "run_times": {"this_calculation": ["G₀W₀@r²SCAN quasiparticle energies with their ground state (20 atoms, 8 k-points, 819 bands, 100 eV screening cutoff): 3.5 min on 4 vCPUs (AMD EPYC).", "G₀W₀@r²SCAN quasiparticle energies with their ground state (20 atoms, 18 k-points, 819 bands, 100 eV screening cutoff): 7.5 min on 16 vCPUs (AMD EPYC).", "G₀W₀@r²SCAN quasiparticle energies without the basis correction, with their ground state (20 atoms, 18 k-points, 819 bands, 100 eV screening cutoff): 69 s on 4 vCPUs (Intel Xeon).", "G₀W₀@r²SCAN quasiparticle energies with the basis correction, with their ground state (20 atoms, 18 k-points, 533 bands, 100 eV screening cutoff): 66 s on 4 vCPUs (Intel Xeon).", "r²SCAN single point with band energies, 2 runs (20 atoms, 72 k-points): 16 s (bands at 7 k-points) and 20 s (bands at 1 k-point) on 4 vCPUs.", "r²SCAN+SOC single point with band energies (20 atoms, 72 k-points, with a search for the band edges over many further k-points): 12 min on 16 vCPUs (Intel Xeon).", "Together these used 5.6 vCPU-hours."]}}